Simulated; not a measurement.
{"formula": "LiMnO2", "space_group": "I4_1/amd", "property": "a calculation that gave no result", "of": {"calculation": "magnetocrystalline anisotropy", "settings": {"functional": "r2SCAN", "self-consistent": false}}, "method": {"name": "magnetocrystalline anisotropy, for the crystal as relaxed in r²SCAN+U (U = 1.7 eV on Mn)", "program": "dft"}, "notes": ["The remaining notes are on the crystal's structure and ground state.", "A real form can lie above another if it is made at high pressure or temperature. DFT can also misrank two forms, as r²SCAN puts rutile above anatase, and hcp Co above bcc.", "In our tests on oxides, the gap in r²SCAN with a U missed measured ones by 0.5 eV on average, and was about as often too wide as too narrow.", "r²SCAN+U can choose the wrong magnetic order, or give one to a crystal that really has none."], "caution": "The crystal's structure or ground state is in some doubt; see the notes after the results.", "structure": {"origin_choice": 2, "cell": {"a": 5.656, "c": 9.241}, "sites": [["Li", "8c", 0, 0, 0], ["Mn", "8d", 0, 0, 0.5], ["O", "16h", 0, 0.0187, 0.2494]], "relaxed_in": "r²SCAN+U (U = 1.7 eV on Mn)", "starting_structure": "a measured one from the Crystallography Open Database"}, "ground_state": {"method": "r²SCAN+U", "program": "dft", "energy_above_hull_meV_per_atom": 17, "magnetic_order": "antiferromagnetic"}, "notes_on_the_results": {"notes": ["The anisotropy is not settled, since the spins' response to spin–orbit coupling comes out unstable. An unstable response may be the method's fault, or the calculated collinear order may be no minimum.", "The remaining notes are on the crystal's structure and ground state.", "The crystal lies 17 meV per atom above another structure of this formula, one built by analogy with a form of LiDyO₂, in space group P2_1/c.", "In its magnetic order, a distortion strains the crystal by up to 0.2%, which is averaged out in the structure that is given."]}, "run_times": {"this_calculation": ["r²SCAN single point with force-theorem magnetic anisotropy, stopped by an error, 3 runs (16 atoms, 4×4×4 k-mesh, spin-polarised): 18 to 30 s each on 16 vCPUs (AMD EPYC), summing to 74 s."]}}